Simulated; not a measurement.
{"formula": "Bi4Pd6O19", "space_group": "I23", "property": "electric field gradients and quadrupole couplings", "method": {"name": "r²SCAN", "program": "dft", "known_error": "In our tests on 74 crystals, 83 quadrupole couplings of various elements lay typically 10% from the measured ones, and within 25% four times in five, though small ones can be far off."}, "notes": ["The gradients are for atoms at rest. Vzz is the tensor's principal value of largest size. A coupling is the size of eQVzz/h, for the isotope's tabulated quadrupole moment Q (Stone, IAEA, INDC(NDS)-0833, 2021, and for Bi arXiv:2503.19488). A site's number counts its element's sites in the structure's order. The gradients are calculated with harder PAW data than usual, which can change the gradients at elements other than Bi by about a tenth.", "Spin–orbit coupling is left out, which can move the gradients at and beside Bi. In our tests it moved some heavy elements' by next to nothing, and Bi's in Bi₂Se₃ by over half."], "caution": "Some of these results are doubtful; see the notes after them.", "structure": {"cell": {"a": 8.88}, "sites": [["Bi", "8c", 0.1588, 0.1588, 0.1588], ["Pd", "12e", 0.159, 0.5, 0], ["O", "2a", 0, 0, 0], ["O", "12d", 0.336, 0, 0], ["O", "24f", 0.0321, 0.2837, 0.6774]], "relaxed_in": "r²SCAN", "starting_structure": "a calculated one from the Alexandria database"}, "values": {"sites": {"Bi": {"Vzz_1e21_V_per_m2": 4.73, "asymmetry": 0.0, "Vzz_axis": "along ⟨111⟩ (towards a neighbouring O)", "isotope": "209Bi", "quadrupole_coupling_size_MHz": 48.3, "highest_NQR_line_MHz": 8.04}, "Pd": {"Vzz_1e21_V_per_m2": null}, "O1": {"Vzz_1e21_V_per_m2": 0.0}, "O2": {"Vzz_1e21_V_per_m2": -10.8, "asymmetry": 0.02, "isotope": "17O", "quadrupole_coupling_size_MHz": 6.69, "highest_NQR_line_MHz": 2.01}, "O3": {"Vzz_1e21_V_per_m2": -9.31, "asymmetry": 0.87, "isotope": "17O", "quadrupole_coupling_size_MHz": 5.76, "highest_NQR_line_MHz": 1.56}}}, "ground_state": {"method": "r²SCAN", "program": "dft", "energy_above_hull_meV_per_atom": 78, "magnetic_order": "none"}, "notes_on_the_results": {"notes": ["In 10²¹ V/m², Vzz comes out as −4.43 (asymmetry 1.00) at Pd. That isn't given as a value, since it's what is left of large parts that cancel, on which our codes have disagreed.", "Among the atoms of Bi, Vzz lies along 4 different directions.", "By Löwdin's projections, Bi's p orbital along the axis of Vzz holds 0.51 electrons, and the two across it 0.51 each on average. These counts move charge from anions to cations, so they compare only between sites with like neighbours, and to about 0.03 electron. In our tests an imbalance of under 0.2 electron followed the gradient poorly.", "At O2 and O3, a coarser mesh of k-points may change the gradient by up to a quarter, or by 0.04 × 10²¹ V/m² where it is small.", "Where the asymmetry is near 1, Vzz's sign and axis say little.", "The remaining notes are on the crystal's structure and ground state.", "The ground state's Fermi level lies about 0.2 eV below a gap of about 1.3 eV, with 2 holes between them for every 29 atoms."]}, "run_times": {"this_property": ["r²SCAN single point with electric field gradients, 2 runs (29 atoms, 800 eV cutoff): 40 s (256 k-points) and 52 s (6×6×6 k-mesh) on 16 vCPUs (Intel Xeon).", "r²SCAN single point (29 atoms, 256 k-points): 32 s on 16 vCPUs (Intel Xeon).", "Together these used 33 vCPU-minutes."]}}